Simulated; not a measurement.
{"formula": "Pa2Ru6P", "space_group": "Fm-3m", "property": "Bader charges", "method": {"name": "r²SCAN, with Bader's analysis of the density", "program": "our DFT code", "known_error": "In our tests on over 100 crystals, our DFT code's and VASP's mean charges of an element differed by 0.01 e in the median, and by about 0.3 e at most, in perchlorates, where our DFT code's match a calculation with all the electrons."}, "notes": ["A Bader charge is not an oxidation state: in a salt it's usually smaller, and in an alloy it also counts how the atoms share the space.", "Our own script averages the atoms' charges, and gives any maximum of the density on a bond between two like atoms of a non-metal or metalloid to those atoms.", "Electrons between the atoms, as in an electride, count as an atom's unless the density has a maximum there.", "The values leave out spin–orbit coupling.", "The remaining notes are on the crystal's structure and ground state.", "Few compounds of Pa have been made, so a missing competing phase is likelier than usual.", "DFT can miss strong correlation in the 5f bands of protactinium, so the real states at the Fermi level may be quite different."], "values": {"mean_charges_e": {"Pa": 1.6, "Ru": -0.51, "P": -0.17}, "mean_basin_volumes_Å3": {"Pa": 18.2, "Ru": 16.4, "P": 10.9}}, "structure": {"cell": {"a": 8.35}, "sites": [["Pa", "8c", 0.25, 0.25, 0.25], ["Ru", "24e", 0.2647, 0, 0], ["P", "4a", 0, 0, 0]], "relaxed_in": "r²SCAN", "starting_structure": "a calculated one from the Alexandria database"}, "ground_state": {"method": "r²SCAN", "program": "our DFT code", "energy_above_hull_meV_per_atom": 0, "magnetic_order": "none"}, "run_times": {"this_property": ["Our DFT code, r²SCAN single point with Bader charges (9 atoms, 9×9×9 k-mesh): 33 s on 4 vCPUs (Intel Xeon)."]}}